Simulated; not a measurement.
{"formula": "Y2RuIr3Ge4", "space_group": "P-4m2", "property": "Mössbauer parameters", "of": {"nucleus": "99Ru"}, "method": {"name": "r²SCAN", "program": "dft", "known_error": "In our tests its isomer shifts missed 11 measured ones by 0.06 mm/s on average, of a range of 1.9."}, "notes": ["The parameters are for atoms at rest. Velocities are for the γ ray of 89.4 keV. The coupling is eQVzz, for the excited level's tabulated quadrupole moment Q of +231 mb (Stone, IAEA, INDC(NDS)-0833, 2021).", "The isomer shift is against Ru metal, from the density at the nucleus by a straight line that is fitted to the measured shifts of 11 sites. Four of those are complex ions, which we calculated in salts of our own choice. We haven't compared this nucleus's calculated couplings with measured ones.", "Spin–orbit coupling is left out, which can move the gradients at and beside Ir. In our tests it moved some heavy elements' by next to nothing, and Bi's in Bi₂Se₃ by over half."], "values": {"sites": {"Ru": {"isomer_shift_mm_per_s": -0.47, "quadrupole_coupling_mm_per_s": 0.39, "Vzz_1e21_V_per_m2": 5.03, "asymmetry": 0, "Vzz_axis": "along c"}}}, "structure": {"cell": {"a": 4.247, "c": 9.834}, "sites": [["Y", "2g", 0, 0.5, 0.2489], ["Ru", "1a", 0, 0, 0], ["Ir", "1b", 0.5, 0.5, 0], ["Ir", "2g", 0, 0.5, 0.6278], ["Ge", "1c", 0.5, 0.5, 0.5], ["Ge", "1d", 0, 0, 0.5], ["Ge", "2g", 0, 0.5, 0.8736]], "relaxed_in": "r²SCAN", "starting_structure": "a calculated one from the Alexandria database"}, "ground_state": {"method": "r²SCAN", "program": "dft", "energy_above_hull_meV_per_atom": 35, "magnetic_order": "none"}, "notes_on_the_results": {"notes": ["By Löwdin's projections, Ru's d orbitals hold 7.55 electrons, and dxy + dx²−y² − (dxz + dyz)/2 − dz² is −0.28, with z along the axis of Vzz. These counts move charge from anions to cations, so they compare only between sites with like neighbours, and to about 0.03 electron. A positive imbalance makes Vzz more positive, but uneven p orbitals, which aren't counted, often outweigh it."]}, "run_times": {"this_property": ["r²SCAN single point with electric field gradients (10 atoms, 2,250 k-points): 35 s on 16 vCPUs (AMD EPYC).", "r²SCAN single point with electric field gradients (10 atoms, 1,024 k-points): 48 s on 4 vCPUs (AMD EPYC).", "r²SCAN single point (10 atoms, 486 k-points): 37 s on 4 vCPUs (AMD EPYC).", "Together these used 15 vCPU-minutes."]}}